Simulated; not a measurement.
{"formula": "Ba4LaTiNb3O15", "space_group": "P3m1", "property": "electronic permittivity and Born charges", "method": {"name": "HSE06 perturbation theory, with the ions held, on the structure from r²SCAN", "program": "dft", "known_error": "In our tests of HSE06 on 19 crystals without moments, the electronic permittivity was typically 2% from the measured one, and at worst 35% too low."}, "notes": ["The indices and the reflectance, at normal incidence, hold well below the gap and above the vibrations, and the polarisability is by Clausius and Mossotti's relation. A single permittivity is a mean over directions, and the single index and the reflectance follow from the mean electronic permittivity. The principal indices are listed lowest first, and the birefringence is their spread.", "Tensors have x along a and y in the plane of a and b, and a Born tensor is that of the atom at its site's listed position, with a row for each direction of the field. An element's sites are numbered in the structure's order.", "The remaining notes are on the crystal's structure and ground state.", "In a wide-gap oxide of Ti, V, Nb, Ta, Mo or W, the gap in r²SCAN is typically 0 to 15% below the measured edge of absorption, by our tests."], "caution": "Some of these results are doubtful; see the notes after them.", "structure": {"cell": {"a": 5.74, "c": 11.68}, "sites": [["Ba", "1a", 0, 0, 0], ["Ba", "1a", 0, 0, 0.3691], ["Ba", "1b", "1/3", "2/3", 0.1486], ["Ba", "1c", "2/3", "1/3", 0.5771], ["La", "1b", "1/3", "2/3", 0.7879], ["Ti", "1a", 0, 0, 0.6806], ["Nb", "1b", "1/3", "2/3", 0.4761], ["Nb", "1c", "2/3", "1/3", 0.259], ["Nb", "1c", "2/3", "1/3", 0.8844], ["O", "3d", 0.1695, 0.8305, 0.5827], ["O", "3d", 0.4967, 0.5033, 0.9532], ["O", "3d", 0.4977, 0.5023, 0.3844], ["O", "3d", 0.8311, 0.1689, 0.1858], ["O", "3d", 0.8359, 0.1641, 0.7691]], "relaxed_in": "r²SCAN", "starting_structure": "a calculated one from the Materials Project"}, "values": {"electronic_permittivity": 4.59, "refractive_index": 2.14, "principal_refractive_indices": [2.054, 2.185, 2.185], "birefringence": 0.131, "reflectance_below_the_gap": 0.132, "electronic_polarisability_Å3_per_formula_unit": 43.3, "electronic_permittivity_tensor": [[4.77, 0, 0], [0, 4.77, 0], [0, 0, 4.22]], "born_charges_e": [{"site": "Ba1", "mean": 3.12, "tensor": [[2.86, 0, 0], [0, 2.86, 0], [0, 0, 3.63]]}, {"site": "Ba2", "mean": 2.76, "tensor": [[2.94, 0, 0], [0, 2.94, 0], [0, 0, 2.4]]}, {"site": "Ba3", "mean": 3.11, "tensor": [[2.88, 0, 0], [0, 2.88, 0], [0, 0, 3.56]]}, {"site": "Ba4", "mean": 2.6, "tensor": [[2.85, 0, 0], [0, 2.85, 0], [0, 0, 2.12]]}, {"site": "La", "mean": 4.24, "tensor": [[4.54, 0, 0], [0, 4.54, 0], [0, 0, 3.63]]}, {"site": "Ti", "mean": 6.27, "tensor": [[6.89, 0, 0], [0, 6.89, 0], [0, 0, 5.02]]}, {"site": "Nb1", "mean": 7.19, "tensor": [[7.55, 0, 0], [0, 7.55, 0], [0, 0, 6.46]]}, {"site": "Nb2", "mean": 5.95, "tensor": [[6.39, 0, 0], [0, 6.39, 0], [0, 0, 5.07]]}, {"site": "Nb3", "mean": 6.23, "tensor": [[6.95, 0, 0], [0, 6.95, 0], [0, 0, 4.79]]}, {"site": "O1", "mean": -2.97, "tensor": [[-3.7, 0.99, 1.38], [0.99, -2.56, -0.8], [1.16, -0.67, -2.66]]}, {"site": "O2", "mean": -2.62, "tensor": [[-3.27, 0.86, 0.39], [0.86, -2.28, -0.22], [0.56, -0.32, -2.3]]}, {"site": "O3", "mean": -2.85, "tensor": [[-3.52, 0.96, 1.39], [0.96, -2.41, -0.8], [1.18, -0.68, -2.62]]}, {"site": "O4", "mean": -2.47, "tensor": [[-3.0, 0.73, 0.7], [0.73, -2.16, -0.4], [0.74, -0.43, -2.25]]}, {"site": "O5", "mean": -2.91, "tensor": [[-3.67, 0.88, 1.29], [0.88, -2.65, -0.74], [1.01, -0.59, -2.4]]}]}, "ground_state": {"method": "r²SCAN", "program": "dft", "energy_above_hull_meV_per_atom": 15, "magnetic_order": "none"}, "notes_on_the_results": {"notes": ["Those differ slightly, which adds to the error of any difference between the runs, and can by itself fail a check.", "The field's k-mesh was a little too coarse. So HSE06's response is corrected by two thirds of the change that r²SCAN shows from that mesh to a converged one, since HSE06's electronic permittivity changed by about that share in our tests. Uncorrected, the mean electronic permittivity is 4.52.", "The structure's stability wasn't tested in HSE06. In r²SCAN a vibration at Γ is imaginary, at 97i cm⁻¹.", "The remaining notes are on the crystal's structure and ground state.", "Learned potentials relaxed some other structures of this formula and put them higher, and DFT didn't calculate them, so one may still be lower."]}, "run_times": {"this_property": ["HSE06 single point (24 atoms, 9 k-points): 12 s on 16 vCPUs (Intel Xeon).", "HSE06 DFPT permittivity and Born charges with their ground state (24 atoms, 9 k-points): 5.9 min on 16 vCPUs (Intel Xeon).", "r²SCAN DFPT permittivity and Born charges with their ground state (24 atoms, 9 k-points): 2.4 min on 4 vCPUs (Intel Xeon).", "r²SCAN DFPT permittivity and Born charges with their ground state (24 atoms, 36 k-points, further k-points of its own for the field's response): 19 s on 16 vCPUs (AMD EPYC).", "Together these used 1.9 vCPU-hours."]}}